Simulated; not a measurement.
{"formula": "YSc5S6", "space_group": "C2/m", "property": "orbital make-up of the electronic states", "method": {"name": "r²SCAN, with Löwdin's projections of the states", "program": "our DFT code", "known_error": "In our tests on 61 crystals, our DFT code and VASP agreed within 0.05 eV on a centre and 1 point on a share nine times in ten, but another choice of orbitals often changes a share by 10 to 60% of itself, and typically moves a centre by 0.1 eV, or by 0.3 for an early metal's d and 0.7 for a metal's p."}, "notes": ["Our DFT code projects the states on free atoms' orbitals, made orthogonal by Löwdin's method, and our own script averages over energy, so counts and shares are approximate.", "A shell's centre is the mean energy of the middle 80% of its filled states, over all its element's atoms, and its marks are the means around their 10% and 90% points. Its count includes its share of the bonds, so a formally empty shell has one too.", "Energies are from the Fermi level, and states are counted down to −17 eV. A shell may have gaps between its marks, so its centre is a mean and needn't be a level. Weight in a distant band can pull a mark far out, and the centre too.", "Densities of states are of both spins, and are converged to about 5%, except beside narrow peaks and in dips. Those at the Fermi level are averaged over about 0.1 eV, so beside a steep edge they take in its tail.", "The rest of the states lies in shells that aren't named, such as most elements' outer s, or in no orbital, as between the atoms. Most metals' empty p shells aren't projected on, so their neighbours' counts and shares take in part of that weight.", "The d shells of Y and Sc are wide enough to take in part of the neighbours' states, so their weight in the filled states and at the Fermi level can be too high."], "structure": {"cell": {"a": 6.453, "b": 11.167, "c": 6.453, "beta": 109.48}, "sites": [["Y", "2a", 0, 0, 0], ["Sc", "2d", 0, 0.5, 0.5], ["Sc", "4g", 0, 0.3348, 0], ["Sc", "4h", 0, 0.1622, 0.5], ["S", "4i", 0.2577, 0, 0.7457], ["S", "8j", 0.2433, 0.3283, 0.7439]], "relaxed_in": "r²SCAN", "starting_structure": "a calculated one from the Alexandria database"}, "values": {"filled_shells": {"Y 4d": {"electrons_per_atom": 2.3, "centre_eV": null, "lower_mark_eV": null, "upper_mark_eV": -0.4}, "Sc 3d": {"electrons_per_atom": 2.0, "centre_eV": -3.56, "lower_mark_eV": null, "upper_mark_eV": -0.2}, "S 3p": {"electrons_per_atom": 4.8, "centre_eV": -5.66, "lower_mark_eV": -7.0, "upper_mark_eV": -4.6}}, "states_at_the_fermi_level_per_eV_per_atom": 0.49, "mean_states_per_eV_per_atom_in_ranges_from_the_fermi_level": {"−1.5 to 0 eV": 0.3, "−0.3 to 0 eV": 0.46, "0 to 0.3 eV": 0.59, "0 to 1.5 eV": 0.94}, "shares_at_the_fermi_level_percent": {"Sc 3d": 75, "Y 4d": 11, "S 3p": 7, "the rest": 8}, "states_at_the_fermi_level_per_eV_per_atom_of_its_element": {"Y 4d": 0.62, "Sc 3d": 0.89, "S 3p": 0.067}}, "ground_state": {"method": "r²SCAN", "program": "our DFT code", "energy_above_hull_meV_per_atom": 25, "magnetic_order": "none"}, "notes_on_the_results": {"notes": ["Part of Y 4d lies far down, among the s bands, which pull its lower mark down to −12.9 eV, and can pull its centre too, which comes out at −4.72 eV, so neither is given as a value.", "Part of Sc 3d lies far down, among the s bands, which pull its lower mark down to −9.8 eV, so that isn't given as a value.", "Within 1.5 eV of the Fermi level the density of states, per eV and atom and averaged over about 0.1 eV, is highest (1.62) at the upper end of that range. Within 1.5 eV of the Fermi level it is lowest (0.13) at the lower end of that range."]}, "run_times": {"this_property": ["Our DFT code, r²SCAN single point with density of states (12 atoms, 294 k-points, 1,584-point k-mesh for the density of states): 36 s on 16 vCPUs (AMD EPYC)."]}}